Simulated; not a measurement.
{"formula": "MnC6O2N6H8", "space_group": "C2/m", "property": "dielectric response", "method": {"name": "r²SCAN+rVV10 finite displacements for the vibrations and the Born charges, by forces and Berry phases, and HSE06 perturbation theory for the electronic permittivity, at 0 K, in its magnetic order and averaged over that order's domains", "program": "dft", "known_error": "In our tests of this method on magnetic insulators in which HSE06 gave a value, most of them with a U, the electronic permittivity was typically 5% from the measured one (12 crystals, whose mean errors reached 10%), and the static one typically 7% (15, many measured at room temperature, whose mean errors reached 21%), but no tested crystal was molecular or hydrogen-bonded or was made of layers or chains."}, "notes": ["Perturbation theory here doesn't take r²SCAN with spin, so the electronic permittivity is HSE06's, on the same structure.", "Harmonic stretches of bonds to H lie several per cent above the real ones.", "The indices and the reflectance, at normal incidence, hold well below the gap and above the vibrations, and the polarisability is by Clausius and Mossotti's relation. A single permittivity is a mean over directions, and the single index and the reflectance follow from the mean electronic permittivity. The principal indices are listed lowest first, and the birefringence is their spread.", "Tensors have x along a and y in the plane of a and b, and a Born tensor is that of the atom at its site's listed position, with a row for each direction of the field. An element's sites are numbered in the structure's order.", "The listed frequencies are harmonic, at Γ and transverse, with each degenerate set given once, and a negative one is imaginary. Stability away from Γ wasn't calculated.", "The remaining notes are on the crystal's structure and ground state.", "Without a U, the gap in r²SCAN+rVV10 of a compound with moments on an open d shell can be several times too narrow.", "r²SCAN+rVV10 can choose the wrong magnetic order, or give one to a crystal that really has none."], "structure": {"cell": {"a": 12.052, "b": 7.484, "c": 6.427, "beta": 119.76}, "sites": [["Mn", "2a", 0, 0, 0], ["C", "4i", 0.2367, 0, 0.8848], ["C", "8j", 0.0835, 0.3486, 0.3563], ["O", "4i", 0.1918, 0, 0.0532], ["N", "4i", 0.377, 0, 0.5324], ["N", "8j", 0.0536, 0.2063, 0.2729], ["H", "4i", 0.1532, 0, 0.706], ["H", "4i", 0.2632, 0, 0.2182], ["H", "8j", 0.2064, 0.3801, 0.0928]], "relaxed_in": "r²SCAN+rVV10", "starting_structure": "a measured one from the Crystallography Open Database"}, "values": {"static_permittivity": null, "electronic_permittivity": 2.53, "ionic_permittivity": null, "refractive_index": 1.59, "principal_refractive_indices": [1.451, 1.529, 1.771], "birefringence": 0.32, "reflectance_below_the_gap": 0.052, "electronic_polarisability_Å3_per_formula_unit": 20.3, "static_permittivity_tensor": null, "electronic_permittivity_tensor": [[2.1, 0, -0.01], [0, 3.14, 0], [-0.01, 0, 2.34]], "born_charges_e": [{"site": "Mn", "mean": 2.62, "tensor": [[2.44, 0, 0.13], [0, 3.17, 0], [0.01, 0, 2.26]]}, {"site": "C1", "mean": 0.49, "tensor": [[0.66, 0, -0.52], [0, 0.23, 0], [-0.48, 0, 0.57]]}, {"site": "C2", "mean": 1.18, "tensor": [[0.34, 0.17, 0.02], [0.25, 2.67, 1.12], [0.01, 0.88, 0.53]]}, {"site": "O", "mean": -1.16, "tensor": [[-1.28, 0, 0.29], [0, -0.74, 0], [0.16, 0, -1.45]]}, {"site": "N1", "mean": -1.58, "tensor": [[-0.32, 0, -0.11], [0, -3.25, 0], [-0.13, 0, -1.16]]}, {"site": "N2", "mean": -1.05, "tensor": [[-0.57, -0.05, 0], [-0.01, -1.8, -0.61], [0.03, -0.37, -0.78]]}, {"site": "H1", "mean": 0.07, "tensor": [[0.05, 0, -0.01], [0, 0.2, 0], [-0.06, 0, -0.03]]}, {"site": "H2", "mean": 0.63, "tensor": [[0.23, 0, 0.18], [0, 0.34, 0], [0.25, 0, 1.33]]}, {"site": "H3", "mean": -0.02, "tensor": [[-0.06, -0.13, 0.03], [-0.1, -0.05, -0.06], [0.08, -0.01, 0.05]]}], "infrared_active_frequencies_cm-1": [53, 68, 74, 92, 115, 136, 149, 159, 195, 224, 231, 265, 353, 500, 514, 537, 678, 714, 974, 1036, 1128, 1188, 1391, 1405, 1467, 1490, 1505, 2257, 2297, 2995, 3069, 3127, 3388], "permittivity_that_each_adds": null, "other_optical_frequencies_cm-1": [-41, 56, 79, 92, 108, 132, 148, 149, 172, 179, 195, 242, 334, 498, 526, 529, 682, 721, 972, 1030, 1129, 1189, 1390, 1409, 1470, 1484, 1511, 2237, 2299, 2996, 3069, 3126, 3391], "highest_polar_longitudinal_frequency_cm-1": 3434}, "ground_state": {"method": "r²SCAN+rVV10", "program": "dft", "energy_above_hull_meV_per_atom": 295, "magnetic_order": "antiferromagnetic"}, "notes_on_the_results": {"notes": ["The static permittivity is too unsure to count as a result. A polar vibration, at 53 cm⁻¹, is too near zero to tell whether the crystal would distort, since for such a vibration a real frequency under 60 cm⁻¹ can't be told from an imaginary one. As calculated, the static permittivity would be 7.40 along b, and from 3.07 to 3.59 in the plane of a and c, with a mean of 4.69.", "The lowest optical vibration's kinetic energy is 53% O and 32% N, and the highest one's 94% H.", "By site, the lowest vibration's kinetic energy is 53% O and 32% N2.", "The structure's symmetry forbids piezoelectricity.", "For comparison, the crystal was relaxed again and calculated wholly in PBEsol, with a U of 3.9 eV on Mn, without dispersion forces. Its volume there is 8.7% larger, and its space group is P-1. Its gap on the k-mesh is then 4.28 eV. That gives a mean electronic permittivity of 2.53 and no firm static one, with the lowest vibration at 30 cm⁻¹. That relaxation, and any run in PBEsol with phonons or Berry phases, count in this record's times, but not in its values."]}, "run_times": {"this_property": ["r²SCAN+rVV10 finite-difference Γ-point phonons with their ground state (46 atoms, 24 k-points, spin-polarised): 12 min on 16 vCPUs (AMD EPYC).", "r²SCAN+rVV10 single point with Berry-phase polarisation, 70 runs (46 atoms, 48 k-points, spin-polarised): 15 to 48 s each on 16 vCPUs (AMD EPYC), summing to 37 min.", "HSE06 single point (46 atoms, 6 k-points, spin-polarised): 26 s on 16 vCPUs (AMD EPYC).", "HSE06 DFPT permittivity and Born charges with their ground state (46 atoms, 6 k-points, further k-points of its own for the field's response, spin-polarised): 3.4 min on 32 vCPUs (AMD EPYC).", "PBEsol+U single point (46 atoms, 24 k-points, spin-polarised): 10 s on 16 vCPUs (AMD EPYC).", "PBEsol+U relaxation, 3 runs (46 atoms, spin-polarised): from 11 s (18 k-points, 2 steps) to 46 s (24 k-points, 18 steps) on 16 vCPUs (AMD EPYC), summing to 81 s.", "PBEsol+U single point with band energies, 2 runs (46 atoms, 75 k-points, spin-polarised): 21 s (bands at 29 k-points) and 51 s (bands at 88 k-points) on 16 vCPUs (AMD EPYC).", "PBEsol+U DFPT Γ-point phonons, permittivity and Born charges with their ground state (46 atoms, 18 k-points, further k-points of its own for the field's response, spin-polarised): 2.1 min on 16 vCPUs (AMD EPYC).", "Together these used 16 vCPU-hours."]}}